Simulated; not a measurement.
{"formula": "Hf2GaAl", "space_group": "Amm2", "property": "Bader charges", "method": {"name": "r²SCAN, with Bader's analysis of the density", "program": "our DFT code", "known_error": "In our tests on over 100 crystals, our DFT code's and VASP's mean charges of an element differed by 0.01 e in the median, and by about 0.3 e at most, in perchlorates, where our DFT code's match a calculation with all the electrons."}, "notes": ["Sites are numbered by element in the order of the structure's list, and are given only where an element's atoms differ by 0.05 e or more.", "A Bader charge is not an oxidation state: in a salt it's usually smaller, and in an alloy it also counts how the atoms share the space.", "Our own script averages the atoms' charges, and gives any maximum of the density on a bond between two like atoms of a non-metal or metalloid to those atoms.", "Electrons between the atoms, as in an electride, count as an atom's unless the density has a maximum there.", "The values leave out spin–orbit coupling."], "values": {"mean_charges_e": {"Hf": 1.03, "Ga": -1.75, "Al": -0.3}, "charges_of_unlike_sites_e": {"Hf1": 0.98, "Hf2": 1.08}, "mean_basin_volumes_Å3": {"Hf": 17.1, "Ga": 22.8, "Al": 16.9}}, "structure": {"cell": {"a": 4.143, "b": 3.343, "c": 10.676}, "sites": [["Hf", "2a", 0, 0, 0], ["Hf", "2b", 0.5, 0, 0.3218], ["Ga", "2a", 0, 0, 0.7335], ["Al", "2b", 0.5, 0, 0.5894]], "relaxed_in": "r²SCAN", "starting_structure": "a calculated one from the Alexandria database"}, "ground_state": {"method": "r²SCAN", "program": "our DFT code", "energy_above_hull_meV_per_atom": 34, "magnetic_order": "none"}, "run_times": {"this_property": ["Our DFT code, r²SCAN single point with Bader charges (4 atoms, 3,000 k-points): 57 s on 4 vCPUs (AMD EPYC)."]}}